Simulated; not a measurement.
{"formula": "CaSn3(P2O7)2", "space_group": "P2_1/c", "property": "orbital make-up of the electronic states", "method": {"name": "r²SCAN, with Löwdin's projections of the states", "program": "our DFT code", "known_error": "In our tests on 61 crystals, our DFT code and VASP agreed within 0.05 eV on a centre and 1 point on a share nine times in ten, but another choice of orbitals often changes a share by 10 to 60% of itself, and typically moves a centre by 0.1 eV, or by 0.3 for an early metal's d and 0.7 for a metal's p."}, "notes": ["Our DFT code projects the states on free atoms' orbitals, made orthogonal by Löwdin's method, and our own script averages over energy, so counts and shares are approximate.", "A shell's centre is the mean energy of the middle 80% of its filled states, over all its element's atoms, and its marks are the means around their 10% and 90% points. Its count includes its share of the bonds, so a formally empty shell has one too.", "Energies are from the valence-band top, and states are counted down to −12 eV, or −17 for Sn 5s. A shell may have gaps between its marks, so its centre is a mean and needn't be a level. Weight in a distant band can pull a mark far out, and the centre too.", "The shares of the highest filled and the lowest empty state are means over any states that are degenerate with them. Those within 0.3 eV can differ, since a flatter band nearby can outweigh that state.", "The rest of the states lies in shells that aren't named, such as most elements' outer s, or in no orbital, as between the atoms. Most metals' empty p shells aren't projected on, so their neighbours' counts and shares take in part of that weight.", "The empty d shell of Ca is projected on for the shares, and not for the counts.", "The d shell of Ca is wide enough to take in part of the neighbours' states, so its weight in the filled states can be too high.", "These states are calculated without spin–orbit coupling, which would split Sn 5p.", "The remaining notes are on the crystal's structure and ground state.", "The gap in r²SCAN is typically 20 to 30% too narrow, by our tests."], "caution": "Some of these results are doubtful; see the notes after them.", "structure": {"cell": {"a": 8.812, "b": 7.163, "c": 10.234, "beta": 104.92}, "sites": [["Ca", "2a", 0, 0, 0], ["Sn", "2b", 0.5, 0, 0], ["Sn", "4e", 0.2908, 0.1288, 0.4653], ["P", "4e", 0.067, 0.0598, 0.6841], ["P", "4e", 0.307, 0.7214, 0.1795], ["O", "4e", 0.1106, 0.5505, 0.8677], ["O", "4e", 0.1349, 0.2024, 0.6014], ["O", "4e", 0.1285, 0.6423, 0.1559], ["O", "4e", 0.1178, 0.0936, 0.8345], ["O", "4e", 0.2781, 0.5912, 0.6074], ["O", "4e", 0.3877, 0.5808, 0.106], ["O", "4e", 0.3868, 0.7271, 0.328]], "relaxed_in": "r²SCAN", "starting_structure": "a calculated one from the Materials Project"}, "values": {"filled_shells": {"Sn 5s": {"electrons_per_atom": 1.6, "centre_eV": -4.32, "lower_mark_eV": -9.1, "upper_mark_eV": -0.1}, "Sn 5p": {"electrons_per_atom": 1.1, "centre_eV": -4.39, "lower_mark_eV": -7.9, "upper_mark_eV": -1.2}, "P 3p": {"electrons_per_atom": 1.1, "centre_eV": -6.59, "lower_mark_eV": -10.2, "upper_mark_eV": -3.6}, "O 2p": {"electrons_per_atom": 5.0, "centre_eV": -4.27, "lower_mark_eV": -8.1, "upper_mark_eV": -2.0}}, "shares_within_0.3_eV_of_the_valence_band_top_percent": {"Sn 5s": 50, "O 2p": 38, "Sn 5p": 6, "P 3p": 1, "the rest": 5}, "shares_within_0.3_eV_of_the_conduction_band_bottom_percent": {"Sn 5p": 62, "Sn 5s": 20, "O 2p": 9, "P 3p": 1, "the rest": 7}, "shares_of_the_highest_filled_state_percent": {"Sn 5s": 49, "O 2p": 42, "Sn 5p": 4, "P 3p": 1, "the rest": 4}, "shares_of_the_lowest_empty_state_percent": {"Sn 5p": 61, "Sn 5s": 20, "O 2p": 8, "P 3p": 3, "Ca 3d": 1, "the rest": 8}}, "ground_state": {"method": "r²SCAN", "program": "our DFT code", "energy_above_hull_meV_per_atom": 67, "magnetic_order": "none"}, "notes_on_the_results": {"notes": ["What a shell has below the lowest energy that is counted, as in the 2s bands of N, O and F, is left out, so its count can be short. That limit may run through a band here, so the marks and centres of P 3p may depend on it.", "The remaining notes are on the crystal's structure and ground state.", "The crystal's relaxation moved far from the starting structure."]}, "run_times": {"this_property": ["Our DFT code, r²SCAN single point with density of states, 2 runs (44 atoms, 36 k-points, 336-point k-mesh for the density of states): 3.6 to 4.5 min each on 16 vCPUs (Intel Xeon).", "Of these, the runs added for the analysis of the shells (methods run: r²SCAN) used 58 vCPU-minutes.", "Of these, the runs added for the analysis of the band edges (methods run: r²SCAN) used 72 vCPU-minutes.", "A calculation may also rest on runs that weren't added for it."]}}